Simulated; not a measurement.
{"formula": "Pt2AlSi", "space_group": "P4mm", "property": "relaxed structure and formation energy", "method": {"name": "r²SCAN", "program": "our DFT code", "known_error": "On alloys and other crystals with few anions or none in our tests, it missed measured formation enthalpies by 0.05 eV per atom and volumes by 1.5% on average. Its competing phases and elements may have used any of our builds. Put on one zero, their energies agreed within 0.13 meV per atom in nine of ten, but about one magnetic run in fifty ended in another state."}, "notes": ["A learned potential took the relaxation's first steps, and DFT finished it. No distortion of lower symmetry was looked for, except any that an order of spins or orbitals brings, so the crystal may be unstable against one.", "The values with spin–orbit coupling rest on a further run, with no atom moved. All the others leave it out. In our tests on six compounds, our DFT code and VASP differed by 0.01 eV per atom on average in the coupling's effect on the formation energy.", "The hull is built from a list of measured and predicted phases of these elements, in the same method. Most of those were relaxed by a learned potential and then loosely by DFT, which in a few left the potential's cell as it was.", "In our tests the cohesive energies of 22 transition metals missed by 0.4 eV per atom on average, and a compound carries its elements' errors in proportion.", "The states at the Fermi level are averaged over about 0.1 eV.", "A label such as Pt1 counts that element's sites, in the structure's order.", "The formation energy is relative to fcc Pt, fcc Al and diamond Si.", "Our list of phases has no other structure of this formula, so none was compared."], "structure": {"cell": {"a": 3.392, "c": 5.124}, "sites": [["Pt", "1a", 0, 0, 0], ["Pt", "1b", 0.5, 0.5, 0.3535], ["Al", "1a", 0, 0, 0.5211], ["Si", "1b", 0.5, 0.5, 0.8428]], "relaxed_in": "r²SCAN", "before_relaxation": {"source": "a calculated one from the Alexandria database", "space_group": "P4mm", "cell": {"a": 3.412, "c": 5.159}, "sites": [["Pt", "1a", 0, 0, 0], ["Pt", "1b", 0.5, 0.5, 0.3525], ["Al", "1a", 0, 0, 0.5211], ["Si", "1b", 0.5, 0.5, 0.8421]]}}, "values": {"formation_energy_eV_per_atom": -0.81, "energy_above_hull_meV_per_atom": 102, "cohesive_energy_eV_per_atom": 5.72, "band_gap_eV": 0.0, "states_at_fermi_level_per_eV_per_atom": 0.31, "unenhanced_sommerfeld_coefficient_mJ_per_K2_per_mol_of_atoms": 0.74, "density_g_per_cm3": 12.54, "volume_Å3_per_atom": 14.74, "magnetic_order": "none", "formation_energy_with_spin_orbit_eV_per_atom": -0.777, "band_gap_with_spin_orbit_eV": 0.0, "states_at_fermi_level_with_spin_orbit_per_eV_per_atom": 0.3, "dimensions_of_bonding": 3, "is_polar": true, "nearest_neighbours_Å": {"Pt–Al": 2.45, "Pt–Si": 2.51}, "neighbours": {"Pt1": "2 Al at 2.45 and 2.67 Å, 4 Si at 2.53 Å and 4 Pt at 3.01 Å", "Pt2": "2 Si at 2.51 and 2.62 Å, 4 Al at 2.55 Å and 4 Pt at 3.01 Å", "Al": "6 Pt (1 at 2.45, 4 at 2.55 and 1 at 2.67 Å) and 4 Si at 2.91 Å", "Si": "6 Pt (1 at 2.51, 4 at 2.53 and 1 at 2.62 Å) and 4 Al at 2.91 Å"}, "shortest_distances_of_other_pairs_Å": {"Al–Al": 3.39, "Si–Si": 3.39}, "lowest_mixture_of_other_formulas": [{"formula": "Pt4AlSi3", "space_group": "Pm", "share_of_atoms": 0.667, "formation_energy_eV_per_atom": -0.814, "structure_is_by_analogy": true}, {"formula": "PtAl", "space_group": "P2_13", "share_of_atoms": 0.333, "formation_energy_eV_per_atom": -1.11, "structure_is_from": "the Materials Project"}], "energy_above_that_mixture_meV_per_atom": 102}, "notes_on_the_results": {"notes": ["No lower state came from starting with parallel spins."]}, "run_times": {"relaxation_and_ground_state": ["The learned potential PET-MAD, first guess at the structure, which DFT may not use (4 atoms): 12 s on 4 vCPUs (Intel Xeon).", "Our DFT code, r²SCAN single point, 4 runs (4 atoms): from 6 s (150 k-points, spin-polarised) to 10 s (512 k-points, spin-polarised, light settings) on 4 vCPUs (AMD EPYC), summing to 32 s.", "Our DFT code, r²SCAN relaxation (4 atoms, 640 k-points, 5 steps): 14 s on 4 vCPUs (AMD EPYC).", "Our DFT code, r²SCAN relaxation (4 atoms, 3,528 k-points, 6 steps): 11 s on 16 vCPUs (AMD EPYC).", "Our DFT code, r²SCAN single point with band energies (4 atoms, 720 k-points, bands at 333 k-points): 9 s on 4 vCPUs (AMD EPYC).", "Our DFT code, r²SCAN single point with density of states (4 atoms, 3,179 k-points): 19 s on 4 vCPUs (AMD EPYC).", "Our DFT code, r²SCAN+SOC single point with density of states (4 atoms, 3,179 k-points): 17 s on 16 vCPUs (AMD EPYC).", "Together these used 13 vCPU-minutes."]}}